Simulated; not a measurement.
{"defect": "a vacancy of O", "place": "9.9 Å from the electrode's outer plane at interface 2, in the amorphous SiO₂", "stack": "amorphous SiO₂ between TaN(001) electrodes with 4.0 more O per nm²", "series": ["A vacancy of O, in a stack of amorphous SiO₂ between TaN(001) electrodes with 4.0 more O per nm², by its depth", "A vacancy of O in the middle of the oxide, for amorphous SiO₂ between electrodes, by the electrode"], "model": "The clean cell has 281 atoms and an area of 126 Å², with sides of 11.2 and 11.2 Å. It repeats the electrode and the oxide with no vacuum, so it's a shorted capacitor with two interfaces, whose outer planes of metal are 19.9 Å apart. The electrode is 5 atomic planes of stoichiometric rock-salt TaN(001). It has r²SCAN's lattice. The oxide has 5 O atoms beyond its formula for each interface. The learned potential PET-MAD melted the oxide and cooled it over 19 ps to its bulk's density, with springs that kept the electrode whole, the silica fully bonded and the layers from mixing. r²SCAN took the lowest of 3 such stacks, tried 28 local disturbances on it (none of the last round lowered it by over 0.06 eV), and relaxed its atoms and period. It is one model, and a real interface has many structures. A barrier comes from a straight line through the oxide's inner potentials, extended towards the metal, though in a glass they can bend. ", "method": "Plane-wave PAW DFT, with waves that fade out about a cutoff of 510 eV and end at 561, a shifted 2×2×1 k-mesh and 0.2 eV of Gaussian smearing, extrapolated to none. The meta-GGA r²SCAN and the screened hybrid HSE06 each relaxed all the atoms, and the meta-GGA LAK is a single point on r²SCAN's structures. Each functional's last run had a search for lower electronic states, and a free spin unless a note says otherwise. A hybrid gives the oxide the widest gap of these, and is the least suited to the metal. The learned potential PET-MAD relaxed 15 starts at this site. r²SCAN relaxed 4 of the resulting forms and the unrelaxed site, and then the lowest with its ions moved as for a higher and a lower charge. HSE06 began from r²SCAN's lowest, from any near rival of another charge, from the unrelaxed site, and with those moves if a level lay near the Fermi level. Before r²SCAN's lowest form was chosen, another learned potential relaxed 64 distortions of the best so far, which gave no new form to try. The lattice is the clean stack's. Every formation energy includes r²SCAN's step to a 4×4×1 mesh, which is −0.00 eV. The oxide's band edges are its bulk's in the same functional, lined up by the potential at its inner atoms. A glass's lie in the tails of its bands. The cell is neutral, so any charge on the defect comes from the electrodes, whose Fermi level sets it. Every value is for this cell's 8.0 × 10¹³ defects per cm², with no correction to a lone defect. Inside the oxide that density favours smaller charges, lowers a positive defect's levels and raises a negative one's. No value has vibrations or temperature.", "known_errors": "Against 10 measured barriers for electrons, in stacks with stoichiometric interfaces, HSE06 was 1.34 eV off on average (42% of their size), mostly too low. That failed our check, as it did no better between like cases than predicting no change. Against 8 measured barriers for electrons, in stacks with oxidised interfaces, HSE06 was 0.80 eV off on average (25% of their size), mostly too low. That failed our check, as it did no better between like cases than predicting no change. A defect's shift of the barrier had the measured sign in 9 of 9 cases in HSE06, as a median over sites, though 7 of those medians were under 0.1 eV. No formation energy or size of a shift was checked. Where this model's barriers differ from a real gate's, a defect inside the oxide can take another charge there, and its energy differs by about its charge times that. In r²SCAN, doubling the cell's area (at one k-point) lowered the formation energies of charged defects inside the oxide by 0.07 to 0.21 eV in HfO₂ (four cases, averaging 3.5% of their mean size) and by 0.4 to 0.5 eV in SiO₂ (three, 23%). It moved two in amorphous Al₂O₃ by −0.1 and +0.7 eV, the second of which had rebuilt the small cell's glass, and two at an interface by up to 0.06 eV. A harder search, from other random starts, agreed within 0.02 eV in 22 of 23 sampled cases, and lowered one O vacancy in a glass by 1.4 eV (23%). Both used only PET-MAD. Further starts from another learned potential lowered 5 of 50 cases by over 0.1 eV, by a median of 0.4 eV (19%) and up to 4.8, and the method says whether this case had those. No search annealed, so a lower form can still be missed, above all in a glass.", "notes": ["In the scavenging energy for a vacancy of N, the O ended 1.8 Å from that site, in a void beside it. "], "conventions": "A formation energy exchanges atoms with O₂ molecules. Edges and peaks count from the Fermi level, and the near atoms' places from the defect, with z rising through the oxide from interface 1 to 2. The barrier runs from the Fermi level to the oxide's conduction edge, and HSE06's is for its own relaxed stack. The bands' shift fades towards a far electrode because the two are shorted. A peak is one in the density of Kohn–Sham states on the oxide's atoms near the defect, between −5 and +2.8 eV, and isn't a charge transition level. An orbital of both spins that lay wholly on those atoms would count as two states. The defect's charge state counts from the clean site, and is inferred from the count of electrons, the spin and the electrode's gain of Bader electrons, where those agree. Other charge states are given if they were found within 0.7 eV in r²SCAN, or 0.35 in HSE06. The electrode's gain is a tenth to four fifths of the charge, since the oxide's polarisation offsets part of it, and its outer layer can take part. The energy of moving this site's O atom elsewhere is the vacancy's formation energy plus that of the O in its new place, in a separate cell with r²SCAN's structure, so the two don't interact. A negative scavenging energy means that the electrode's interior would take it. An O that is added at the interface often takes another's site and pushes that one along it or into the oxide, so its energy depends on this model's structure.", "the_site_in_the_clean_stack_in_r²SCAN": [{"atom": "O187", "bonds_angstrom": ["Si 1.63", "Si 1.64"], "bader_charge": -1.68}], "formation_energy_eV": {"HSE06": 5.52, "LAK": 5.74, "r²SCAN": 5.72}, "inferred_charge_state": {"HSE06": "0", "LAK": "0", "r²SCAN": "0"}, "scavenging_energies_eV": {"between the electrode's inner atoms": {"HSE06": 4.82, "LAK": 3.58, "r²SCAN": 4.3}, "in a void beside a vacancy of N that the electrode already has": {"HSE06": 4.5, "LAK": 3.89, "r²SCAN": 4.2}}, "moving_its_O_to_the_nearer_interface_eV": {"HSE06": 2.22, "LAK": 1.9, "r²SCAN": 1.98}, "electron_barrier_of_the_clean_interface_eV": {"HSE06": 3.3, "LAK": 2.68, "r²SCAN": 2.95}, "agreement_of_the_functionals": {"formation_energy": "the same sign in all, with a spread of 0.22 eV, or 4% of its mean size"}, "relaxed_structure": {"HSE06": {"bonds_angstrom": {"Si150": {"O266": 1.62, "O177": 1.62, "O205": 1.65, "Si155": 2.44}, "Si155": {"O250": 1.65, "O262": 1.66, "O254": 1.67, "Si150": 2.44}}, "distances_across_the_vacancy_angstrom": {"Si150–Si155": {"now": 2.44, "clean": 3.15}}, "new_bonds_between_host_atoms_angstrom": {"Si150–Si155": 2.44}, "largest_move_of_a_host_atom_angstrom": {"within 5 Å": 1.0, "beyond": 0.81}, "near_atoms_angstrom": {"Si150": [-0.01, 0.74, 0.84], "Si155": [0.82, -0.39, -1.17], "O177": [0.98, 0.34, 2.06], "O205": [-1.5, 0.93, 1.52], "O266": [0.38, 2.27, 0.48], "O262": [0.93, -2.02, -0.87], "O254": [2.3, 0.38, -1.21], "O250": [0.1, -0.18, -2.63], "O156": [1.11, -2.22, 1.76], "O246": [-2.25, -1.95, -0.85], "Si153": [1.71, -2.77, 0.36], "Si226": [1.63, -0.99, 2.66], "Si184": [-1.97, 2.49, 1.59], "O157": [-2.28, 2.8, 0.05], "Si135": [1.59, 3.32, 0.4], "O209": [-1.32, -3.22, 1.27], "Si194": [-2.65, -2.62, 0.57]}}, "r²SCAN": {"bonds_angstrom": {"Si150": {"O266": 1.62, "O177": 1.62, "O205": 1.66, "Si155": 2.44}, "Si155": {"O250": 1.65, "O262": 1.67, "O254": 1.67, "Si150": 2.44}}, "distances_across_the_vacancy_angstrom": {"Si150–Si155": {"now": 2.44, "clean": 3.16}}, "new_bonds_between_host_atoms_angstrom": {"Si150–Si155": 2.44}, "largest_move_of_a_host_atom_angstrom": {"within 5 Å": 1.09, "beyond": 0.89}}}, "electrons": {"HSE06": {"oxide_edges_nearest_the_defect_in_the_clean_stack_eV": {"valence": -4.13, "conduction": 3.34}, "those_edges_as_the_layer_of_defects_shifts_them_eV": {"valence": -4.14, "conduction": 3.33}, "peaks_that_it_adds_in_that_gap": [{"eV": -3.21, "state": "filled", "states_on_the_near_atoms": 1.8, "mostly_on": ["Si150", "Si155", "O262", "O266"]}], "bader_electrons_gained_by_the_electrode": 0.02, "bader_charges": {"Si150": 2.45, "Si155": 2.57}, "their_changes_from_the_clean_stack": {"Si150": -0.89, "Si155": -0.76}, "spin_on_the_near_atoms_muB": 0.0, "shift_of_the_oxide's_bands_eV_by_distance_from_that_interface": {"4 Å": 0.0, "7 Å": 0.01, "11 Å": 0.0, "14 Å": 0.01, "16 Å": 0.0}}, "LAK": {"oxide_edges_nearest_the_defect_in_the_clean_stack_eV": {"valence": -3.52, "conduction": 2.7}, "those_edges_as_the_layer_of_defects_shifts_them_eV": {"valence": -3.53, "conduction": 2.69}, "peaks_that_it_adds_in_that_gap": [{"eV": -2.92, "state": "filled", "states_on_the_near_atoms": 1.9, "mostly_on": ["Si150", "Si155", "O266", "O262"]}], "bader_electrons_gained_by_the_electrode": 0.03, "bader_charges": {"Si150": 2.48, "Si155": 2.6}, "their_changes_from_the_clean_stack": {"Si150": -0.91, "Si155": -0.78}, "spin_on_the_near_atoms_muB": 0.0, "shift_of_the_oxide's_bands_eV_by_distance_from_that_interface": {"4 Å": 0.02, "7 Å": 0.01, "11 Å": -0.01, "14 Å": 0.01, "16 Å": 0.0}}, "r²SCAN": {"oxide_edges_nearest_the_defect_in_the_clean_stack_eV": {"valence": -3.38, "conduction": 2.98}, "those_edges_as_the_layer_of_defects_shifts_them_eV": {"valence": -3.39, "conduction": 2.97}, "peaks_that_it_adds_in_that_gap": [{"eV": -2.73, "state": "filled", "states_on_the_near_atoms": 1.8, "mostly_on": ["Si150", "Si155", "O266", "O262"]}], "bader_electrons_gained_by_the_electrode": 0.03, "bader_charges": {"Si150": 2.46, "Si155": 2.57}, "their_changes_from_the_clean_stack": {"Si150": -0.9, "Si155": -0.78}, "spin_on_the_near_atoms_muB": 0.0, "shift_of_the_oxide's_bands_eV_by_distance_from_that_interface": {"4 Å": 0.02, "7 Å": 0.01, "11 Å": -0.01, "14 Å": 0.01, "16 Å": 0.0}}}, "run_times": ["search of the defect's forms with the learned potential PET-MAD, 5 runs (280 to 282 atoms): 213 to 558 s each on 16 vCPUs (AMD EPYC, Intel Xeon).", "relaxation with r²SCAN, 24 runs (280 to 282 atoms): 135 to 1,531 s each on 16 vCPUs (AMD EPYC, Intel Xeon).", "single point with r²SCAN, 12 runs (280 to 282 atoms): 424 to 1,458 s each on 32 vCPUs (AMD EPYC, Intel Xeon).", "relaxation with r²SCAN, 7 runs (280 atoms): 499 to 2,022 s each on 32 vCPUs (AMD EPYC, Intel Xeon).", "relaxations with a learned potential, and not DFT, 5 runs (280 to 282 atoms): 9 to 16 s each on one shared H100.", "single point with HSE06, 6 runs (280 to 282 atoms): 190 to 238 s each on one H200.", "relaxation with HSE06, 4 runs (280 to 281 atoms): 53 to 87 s each on one H200.", "single point with LAK, 6 runs (280 to 282 atoms): 858 to 1,968 s each on 32 vCPUs (AMD EPYC, Intel Xeon).", "survey of an interstitial's places with the learned potential PET-MAD, 2 runs (282 atoms): 165 to 201 s each on 16 vCPUs (AMD EPYC).", "single point with PBEsol, 5 runs (280 to 282 atoms): 390 to 1,075 s each on 32 vCPUs (AMD EPYC).", "single point with HSE06 (281 atoms): 249 s on one H100."]}